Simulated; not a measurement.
{"formula": "SrYCuSe3", "space_group": "Cmcm", "property": "refractive index and optical absorption", "method": {"name": "r²SCAN by independent particles, moved to HSE06's gap, without excitons, local fields, phonons or spin–orbit coupling", "program": "dft", "known_error": "In our tests on 54 crystals with direct gaps over 1.2 eV, it missed the refractive index measured below the gap by 3% on average, while Abbe numbers were about a quarter too high, and absorption near the edge was often only half the measured."}, "notes": ["The onsets share the error of HSE06's gap. In our tests on 80 compounds of Cu or Ag, HSE06 missed the measured gap by 0.35 eV on average, and was usually too narrow.", "Coordinates of k are in the reciprocal axes of the conventional cell.", "The remaining notes are on the crystal's structure and ground state.", "r²SCAN puts Cu's and Ag's filled d levels too high, so such a compound's gap is typically 0.6 to 1.1 eV too narrow, and can close."], "caution": "Some of these results are doubtful; see the notes after them.", "values": {"refractive_index_at_long_wavelengths": 2.54, "electronic_permittivity": 6.47, "refractive_index_at_589_nm": 2.75, "refractive_index_at_589_nm_by_polarisation": {"along a": 2.78, "along b": 2.69, "along c": 2.77}, "birefringence_at_long_wavelengths": 0.072, "birefringence_at_589_nm": 0.087, "abbe_number": null, "onset_of_direct_absorption_at_1_per_μm_eV": 2.62, "onset_above_band_gap_eV": 0.71, "onset_of_direct_absorption_at_10_per_μm_eV": 3.56, "direct_absorption_at_589_nm_per_μm": 0, "efficiency_of_an_ideal_solar_cell_0.5_μm_thick_by_direct_absorption_percent": 9.0}, "structure": {"cell": {"a": 4.088, "b": 13.546, "c": 10.622}, "sites": [["Sr", "4c", 0, 0.2487, 0.25], ["Y", "4a", 0, 0, 0], ["Cu", "4c", 0, 0.5284, 0.25], ["Se", "4c", 0, 0.9222, 0.25], ["Se", "8f", 0, 0.3616, 0.5677]], "relaxed_in": "r²SCAN", "starting_structure": "a calculated one, made by putting other elements into a structure from the Materials Project or the Crystallography Open Database and relaxing it with the learned potential PET-OMat"}, "ground_state": {"method": "r²SCAN", "program": "dft", "energy_above_hull_meV_per_atom": 0, "magnetic_order": "none"}, "notes_on_the_results": {"notes": ["Every transition is moved up by 0.59 eV, which makes the least direct gap 2.16 eV, as in HSE06. The band gap in HSE06 is 1.91 eV, and without phonons nothing is absorbed between the two.", "The transition across r²SCAN's least direct gap, at the zone-boundary point k = (0, 1, 0), is forbidden or nearly so: its Kane energy 2|p|²/m is under 0.01 eV. The first transition at that point whose mean Kane energy is 1 eV or more lies 1.51 eV higher.", "Direct absorption that is under 1 per μm, but can still matter in a thick piece, begins at the least direct gap of 2.16 eV.", "Some polarisation reaches 1 per μm at 2.43 eV, and at 2.86 eV all of them do, a spread of 0.44 eV. By axis, it is first reached at 2.43 eV along a, 2.59 eV along b and 2.86 eV along c.", "Up to 9 eV, the mean ε₂, smoothed, has peaks of 11 at 4.0 eV, 6.7 at 5.3 eV and 8.6 at 7.3 eV.", "The mean index rises by 0.2033 from 656 to 486 nm, for an Abbe number of 8.6, which doesn't count, since the crystal absorbs at or near those wavelengths.", "Sunlight (AM1.5G) offers 16.6 mA/cm² above the band gap of 1.91 eV, of which a film 500 nm thick on a mirror, with no reflection at its front, absorbs 6.2 by direct transitions. With only the radiative loss of a perfect absorber with that gap, a film's efficiency would be 9.0%.", "Spin–orbit coupling, which is left out, narrows the band gap by 0.06 eV, and may move the onsets by as much. The absorption at 589 nm could then be much stronger."]}, "run_times": {"this_property": ["HSE06 single point with band energies (12 atoms, 81 k-points, bands at 5 k-points): 38 s on 16 vCPUs (AMD EPYC).", "r²SCAN single point with independent-particle optics, 2 runs (12 atoms, 81 k-points): 25 s (1 k-point for the optics, 42 empty bands) and 8.8 min (75 empty bands) on 4 vCPUs (AMD EPYC).", "Together these used 47 vCPU-minutes."]}}